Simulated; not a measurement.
{"formula": "Ag2InGaS4", "space_group": "I-4", "property": "point defect", "of": {"defect": "S vacancy"}, "method": {"name": "DD-RSH-CAM supercell at one k-point, with the atoms held where r²SCAN left them after a search in PBEsol, and corrected for its size", "program": "VASP 6.6.1, with our DFT code for the band gap and the permittivities, and pydefect 0.10.1 for the correction", "known_error": "Seven anion vacancies' levels were 0.2 eV from measured ones on average."}, "notes": ["Charges from +2 to −2 were calculated, in a supercell of 48 atoms whose images lie 10.7 Å apart. There, at one mean-value k-point, away from Γ, VASP relaxed 13 defect structures with PBEsol, and then, with r²SCAN, the best at each charge that the defect held. A relaxation stops, often at its first step in the second functional, once it is predicted to gain under 4 meV more in the first or 8 meV in the second, and that gain is counted. One that runs out of steps may have up to 50 meV left. The size correction (after Kumagai and Oba) uses a static permittivity of 9.3 to 9.5 by axis.", "Only the nearest neighbours are listed, so longer bonds may be left out.", "The remaining notes are on the crystal's structure and ground state.", "r²SCAN puts Cu's and Ag's filled d levels too high, so such a compound's gap is typically 0.6 to 1.1 eV too narrow, and can close."], "caution": "Some of these results are doubtful; see the notes after them.", "structure": {"cell": {"a": 5.823, "c": 10.873}, "sites": [["Ag", "2a", 0, 0, 0], ["Ag", "2c", 0, 0.5, 0.25], ["In", "2b", 0, 0, 0.5], ["Ga", "2d", 0, 0.5, 0.75], ["S", "8g", 0.2244, 0.2653, 0.6316]], "relaxed_in": "r²SCAN", "starting_structure": "a calculated one from the Materials Project"}, "values": {"host_band_gap_eV": 2.35, "stable_charges": [2, 0, -1], "transition_levels": [{"charges": "+2/0", "above_valence_band_eV": 1.08, "below_conduction_band_eV": 1.27}, {"charges": "0/-1", "above_valence_band_eV": 2.24, "below_conduction_band_eV": 0.11}]}, "ground_state": {"method": "r²SCAN", "program": "our DFT code", "energy_above_hull_meV_per_atom": 0, "magnetic_order": "none"}, "notes_on_the_results": {"notes": ["VASP then ran DD-RSH-CAM on six of the defect's structures and on the perfect cell, with the atoms held. Those are the states that were stable in r²SCAN or might become so, and the hybrid hasn't tested any other charge. The valence-band top is the perfect cell's highest level, moved by r²SCAN's step from its k-point to the true top, and the gap of 2.3 eV is DD-RSH-CAM's by our DFT code. DD-RSH-CAM's share of exact exchange falls from 100% at short range to 16% at long range, which is the inverse of the crystal's electronic permittivity, and is half way between at 0.4 Å.", "As the Fermi level rises through the gap, the defect's charge goes from +2 to 0, then −1. (+2/0) lies 1.08 eV above the valence-band top and 1.27 eV below the conduction-band bottom. It takes more than one electron at once (negative U), and there the charge +1 lies 0.95 eV higher. (0/−1) lies 2.24 eV above the valence-band top and 0.11 eV below the conduction-band bottom.", "Counting from the valence-band top, the study from r²SCAN's energies, in HSE06's gap of 1.8 eV, has (+2/0) at 0.67 eV; (0/−1) at 1.58 eV. That puts (+2/0) 1.16 eV and (0/−1) 0.25 eV below HSE06's conduction-band bottom.", "At a charge of +2, one In atom nearby moves 1.0 Å away from the site, and then has 3 S at 2.41 to 2.43 Å. At a charge of 0, its nearest Ga (at first 2.29 Å away) moves about 0.25 Å inwards, its nearest In (at first 2.48 Å away) moves about 0.6 Å inwards, and its 2 nearest Ag (at first 2.55 to 2.57 Å away) move about 0.6 Å outwards. At a charge of −1, with one unpaired electron and 47% of the atoms' spin on one In and one Ga, one Ag atom nearby moves 1.1 Å towards the site, and then has 2 S at 2.70 to 2.79 Å, 1 Ag at 2.74 Å, 1 Ga at 2.79 Å and 1 In at 2.91 Å, while one other Ag atom moves 0.9 Å towards the site.", "The level (0/−1) lies so near the conduction-band bottom that the charge −1 may not be stable."]}, "run_times": {"this_property": ["Our DFT code, r²SCAN DFPT permittivity and Born charges with their ground state (8 atoms, 128 k-points, 9×9×9 k-mesh for the density and further k-points of its own for the field's response): 3.5 min on 4 vCPUs (Intel Xeon Platinum 8488C).", "Our DFT code, RPA@r²SCAN dielectric matrix at one q-point with its ground state (8 atoms, 4 k-points, 769 empty bands, 150 eV screening cutoff): 17 s on 16 vCPUs (AMD EPYC).", "Our DFT code, DD-RSH-CAM single point (8 atoms, 75 k-points): 41 s on 16 vCPUs (AMD EPYC).", "Our DFT code, r²SCAN single point (8 atoms, 4×4×4 k-mesh): 6 s on 4 vCPUs (AMD EPYC).", "Our DFT code, HSE06 single point (8 atoms, 75 k-points): 30 s on 16 vCPUs (AMD EPYC).", "Our DFT code, r²SCAN single point with band energies (8 atoms, 5×5×5 k-mesh, bands at 4 k-points): 7 s on 4 vCPUs (AMD EPYC).", "Our DFT code, r²SCAN DFPT Γ-point phonons, permittivity and Born charges with their ground state (8 atoms, 128 k-points, 9×9×9 k-mesh for the density and further k-points of its own for the field's response): 80 s on 16 vCPUs (AMD EPYC).", "pydefect, finite-size charge corrections, 22 runs: 2 to 3 s each on 4 vCPUs (AMD EPYC), summing to 48 s.", "Its runs, timed or not, include those on the perfect crystal, and the semilocal search for the defect's structures."]}}